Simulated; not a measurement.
{"formula": "Rb3Ba2NpSe6", "space_group": "C2/m", "property": "effective masses", "method": {"name": "r²SCAN+rVV10 without spin–orbit coupling or phonons, as the bare bands' conductivity masses, averaged over each edge's carriers at 300 K", "program": "The DFT code and BoltzTraP2 26.3.1"}, "notes": ["A carrier's mass is the harmonic mean over directions.", "The distance to the next band is the least at one k-point, among the states within 0.1 eV of the edge.", "The masses are averaged over magnetic domains.", "The moments are held in their order, which a real crystal may have lost at 300 K. Another order, even of nearly the same energy, can halve or double a heavy mass.", "In reality an actinide's 5f bands are much changed by spin–orbit coupling and by correlation, which are left out, so the figures for any edge that is made of them are only a rough guide.", "The remaining notes are on the crystal's structure and ground state.", "A partly filled 5f shell has several states in r²SCAN, and a calculation can end in one that is up to 0.1 eV per atom above the lowest, with another gap and another ranking of the magnetic orders.", "The ground state's moments on neptunium are the spins alone, without the orbital moments that spin–orbit coupling brings. The real moments on neptunium, and their order, may be quite different, or they may vanish.", "r²SCAN puts the filled 5f levels of neptunium too high and the empty ones too low, so the real gap may be much wider than r²SCAN's.", "r²SCAN+rVV10 can choose the wrong magnetic order, or give one to a crystal that really has none."], "caution": "Some of these results are doubtful; see the notes after them.", "structure": {"cell": {"a": 7.907, "b": 13.716, "c": 8.228, "beta": 109.01}, "sites": [["Rb", "2a", 0, 0, 0], ["Rb", "4g", 0, 0.326, 0], ["Ba", "4h", 0, 0.1662, 0.5], ["Np", "2d", 0, 0.5, 0.5], ["Se", "4i", 0.2827, 0, 0.7065], ["Se", "8j", 0.214, 0.3541, 0.7059]], "relaxed_in": "r²SCAN+rVV10", "starting_structure": "a calculated one from the Alexandria database"}, "values": {"electron_mass_mₑ": 6.8, "electron_masses_by_direction_mₑ": {"along b": 3.5, "at 18° from a": 9.7, "at 18° from the normal to the ab plane": 18}, "electron_density_of_states_mass_mₑ": 8.0, "effective_density_of_conduction_states_at_300_K_per_cm3": 5.6e+20, "distance_to_the_next_conduction_band_of_its_spin_eV": 0.01, "hole_mass_mₑ": 19, "hole_masses_by_direction_mₑ": {"along b": 15, "at 19° from the normal to the ab plane": 19, "at 19° from a": 23}, "hole_density_of_states_mass_mₑ": 9.1, "effective_density_of_valence_states_at_300_K_per_cm3": 6.9e+20, "distance_to_the_next_valence_band_of_its_spin_eV": 0.06}, "ground_state": {"method": "r²SCAN+rVV10", "program": "dft", "energy_above_hull_meV_per_atom": 31, "magnetic_order": "antiferromagnetic"}, "notes_on_the_results": {"notes": ["The magnetic cell is twice as large as the crystal's primitive cell. That folds the bands, so the next band can be the same one, brought from another wavevector.", "The remaining notes are on the crystal's structure and ground state.", "In its magnetic order, a distortion strains the crystal by up to 0.4% and shifts atoms by up to 0.01 Å, which is averaged out in the structure that is given."], "on_the_method": {"known_error": "We have no test on magnets or on bands as narrow as its electrons' and holes', whose masses depend strongly on the functional, and whose real carriers often hop as small polarons."}}, "run_times": {"this_property": ["r²SCAN+rVV10 single point with band energies, 5 runs (24 atoms, 48 k-points, spin-polarised): from 5.1 min (bands at 1 k-point) to 15 min (bands at 290 k-points) on 16 vCPUs (Intel Xeon), summing to 55 min.", "BoltzTraP2, band interpolation and Boltzmann transport (24 atoms, 22 bands, 300 irreducible k-points): 5 s on 4 vCPUs (AMD EPYC).", "Together these used 15 vCPU-hours."]}}